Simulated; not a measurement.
{"material": "amorphous Hf₅₂Mg₄₈ oxide", "family": "amorphous high-κ oxides", "design": {"base": "Hf", "second": "Mg", "second_percent": 48, "third": null, "third_percent": 0, "fourth": null, "fourth_percent": 0, "nitrogen": 0}, "nominal_atomic_percent": {"Hf": 20.63, "Mg": 19.05, "O": 60.32}, "method": "One cell of this glass, which learned potentials quenched from the melt and DFT then relaxed. One cell's values scatter about the glass's. Springs kept the hot anions from pairing. So fast a quench leaves more disorder than a real glass has, and the composition may really crystallise or unmix. VASP then calculated the cells in r²SCAN+rVV10 at one k-point, without spin. A cell counts as relaxed if no force is over 0.15 eV/Å. A learned potential proposes how the ions follow a strain or a field, and directions in which it slides are pinned. That can leave one cell's modulus a fifth too high. The moduli are Voigt's averages, an upper bound. Neighbours are counted within 1.32 times the cation's usual distance to its three nearest anions, and their means are over the cations. The mean bond length averages each kind of bond's median. The formation energy is from the elements' crystals and molecules, whose runs had their own cutoff and k-meshes, with no correction. The electrons' responses are plain r²SCAN's. The spectrum is of independent electrons on a finer mesh, with the empty bands raised by HSE06's shift. Tauc's line is fitted where α is 30,000 to 200,000 per cm, and no gap is given where it ends well below the cells' lowest transitions. The index is at 633 nm, from ε∞ in a finite field, with that spectrum's dispersion.", "check_against_measurements": {"summary": "Against measurements on dense films and bulk glasses of oxides and oxynitrides, this method's mean error, and its root-mean-square error in a change, were: density 1% low and 5% (45 cases); Young's modulus 18% low and 21% (29 cases); index 1% high and 3% (34 cases); dielectric constant κ 3% low and 37% (76 cases); Tauc gap 13% low and 23% (31 cases, and 1 with no value). Over amorphous materials of all sorts, they were 1% high and 2% for 50 bond lengths, and 1% high and 13% for 53 coordination numbers. No formation energy or thermal conductivity was compared.", "properties": {"density": {"bar": "met", "least_change_taken_as_resolved": "12%"}, "Young's modulus": {"bar": "missed, with an error in a change of 21% (23% among films), against a bar of 11% and 64% for predicting no change", "least_change_taken_as_resolved": "26%"}, "refractive index": {"bar": "missed, with an error in a change of 4.1% among films, against a bar of 3.5% and 19% for predicting no change", "least_change_taken_as_resolved": "7%"}, "dielectric constant κ": {"bar": "missed, with an error in a change of 37% (45% among films), against a bar of 15% and 90% for predicting no change", "least_change_taken_as_resolved": "57%"}, "Tauc gap": {"bar": "missed, with an error in a change of 23%, against a bar of 9% and 39% for predicting no change", "least_change_taken_as_resolved": "26%"}, "mean bond length": {"bar": "missed, with an error in a change of 2.7% among films, against a bar of 2% and 22% for predicting no change", "least_change_taken_as_resolved": "4%"}, "mean coordination number": {"bar": "missed, with an error in a change of 13% (15% among films), against a bar of 10% and 69% for predicting no change", "least_change_taken_as_resolved": "17%"}}}, "atoms_in_the_cell": {"Hf": 20, "Mg": 19, "O": 59}, "density_g_per_cm3": 7.058, "youngs_modulus_gpa": 152.742, "mean_coordination": 5.538, "mean_bond_length_angstrom": 2.076, "formation_energy_ev_per_atom": -3.401, "static_dielectric_constant": 14.876, "refractive_index": 1.932, "tauc_gap_ev": 5.533, "bulk_modulus_gpa": 123.538, "shear_modulus_gpa": 59.022, "electronic_dielectric_constant": 3.635, "hse06_gap_between_levels_at_gamma_ev": 5.392, "failures": [], "structure_from_the_learned_potential": {"cubic_cell_side_angstrom": 10.561, "positions_angstrom": {"Hf": [[1.336, 1.028, 7.758], [1.411, 2.973, 5.249], [8.094, 10.232, 2.562], [9.976, 9.041, 8.589], [8.709, 2.309, 5.379], [9.994, 1.248, 10.491], [4.562, 2.836, 6.032], [9.672, 4.114, 2.776], [1.891, 6.913, 9.448], [1.558, 8.79, 4.477], [3.119, 8.154, 1.699], [4.902, 5.323, 1.196], [7.326, 0.479, 8.5], [2.869, 2.916, 1.944], [4.592, 2.512, 9.276], [10.37, 6.345, 6.112], [8.218, 6.693, 0.423], [4.325, 9.991, 7.398], [5.393, 7.979, 4.227], [7.231, 5.034, 7.961]], "Mg": [[7.507, 5.1, 5.063], [7.613, 3.323, 10.525], [5.06, 7.824, 9.61], [2.642, 9.967, 9.994], [4.517, 5.578, 7.047], [3.263, 5.718, 4.198], [3.892, 0.615, 3.613], [2.762, 7.562, 6.752], [0.676, 3.756, 0.301], [6.203, 2.625, 2.74], [6.962, 8.031, 7.149], [0.616, 1.102, 2.86], [8.863, 7.117, 3.546], [6.532, 0.241, 5.156], [1.98, 4.345, 8.183], [9.825, 3.315, 7.932], [5.496, 0.303, 1.009], [10.507, 8.668, 1.266], [9.604, 9.876, 5.64]], "O": [[8.398, 3.836, 6.685], [5.886, 4.39, 6.205], [7.185, 1.147, 1.703], [1.677, 6.818, 5.237], [1.33, 1.863, 0.998], [2.899, 9.413, 6.071], [8.432, 9.322, 7.36], [7.004, 6.867, 4.265], [9.559, 5.386, 4.471], [5.322, 1.697, 4.514], [8.961, 5.785, 1.959], [0.744, 2.597, 9.016], [10.479, 2.006, 6.488], [8.412, 0.385, 4.396], [0.577, 7.44, 7.833], [2.322, 1.907, 3.644], [3.978, 4.408, 2.755], [3.423, 9.262, 3.467], [0.387, 10.014, 7.064], [4.309, 6.845, 5.52], [5.713, 9.205, 5.93], [9.96, 0.09, 1.646], [0.529, 10.394, 4.304], [1.658, 8.479, 0.22], [7.79, 3.401, 3.892], [9.978, 8.058, 4.959], [4.182, 9.463, 0.618], [9.708, 7.744, 10.16], [9.447, 3.054, 0.98], [7.646, 1.16, 6.613], [5.968, 1.161, 9.88], [8.709, 10.267, 9.797], [3.368, 8.577, 8.579], [8.36, 6.445, 6.844], [8.602, 8.337, 1.989], [5.912, 6.568, 8.092], [8.348, 5.157, 9.636], [6.181, 3.698, 9.063], [3.753, 3.706, 0.179], [6.422, 4.079, 1.363], [1.075, 5.203, 9.752], [3.774, 3.605, 7.82], [5.202, 1.315, 7.304], [3.191, 0.794, 8.764], [6.234, 6.857, 0.435], [10.32, 2.573, 4.009], [4.373, 6.876, 2.72], [3.559, 6.669, 0.188], [5.984, 9.368, 8.532], [1.077, 4.227, 2.26], [8.62, 2.135, 9.159], [3.093, 4.09, 5.268], [6.237, 9.656, 3.276], [2.581, 1.75, 6.303], [0.699, 10.507, 9.491], [2.907, 6.067, 7.959], [1.282, 8.009, 2.637], [0.653, 4.478, 6.683], [4.393, 1.588, 1.948]]}}, "structure_relaxed_by_dft": {"cubic_cell_side_angstrom": 10.539, "positions_angstrom": {"Hf": [[1.334, 1.015, 7.733], [1.418, 2.959, 5.24], [8.078, 10.207, 2.549], [9.939, 9.027, 8.564], [8.702, 2.306, 5.361], [9.964, 1.236, 10.476], [4.554, 2.832, 6.025], [9.649, 4.1, 2.767], [1.862, 6.902, 9.434], [1.544, 8.773, 4.475], [3.109, 8.127, 1.698], [4.88, 5.316, 1.186], [7.305, 0.49, 8.471], [2.866, 2.911, 1.94], [4.576, 2.498, 9.263], [10.349, 6.326, 6.11], [8.198, 6.675, 0.423], [4.322, 9.976, 7.392], [5.381, 7.966, 4.215], [7.215, 5.025, 7.942]], "Mg": [[7.499, 5.088, 5.05], [7.596, 3.318, 10.49], [5.038, 7.818, 9.592], [2.633, 9.949, 9.977], [4.498, 5.561, 7.039], [3.255, 5.714, 4.202], [3.902, 0.611, 3.599], [2.75, 7.555, 6.752], [0.679, 3.732, 0.296], [6.198, 2.616, 2.718], [6.934, 8.017, 7.131], [0.63, 1.099, 2.853], [8.856, 7.092, 3.539], [6.526, 0.245, 5.134], [1.974, 4.328, 8.182], [9.809, 3.313, 7.92], [5.493, 0.286, 1.005], [10.479, 8.638, 1.266], [9.579, 9.859, 5.626]], "O": [[8.39, 3.837, 6.665], [5.879, 4.382, 6.193], [7.197, 1.147, 1.677], [1.673, 6.801, 5.236], [1.33, 1.841, 0.99], [2.894, 9.412, 6.062], [8.396, 9.318, 7.336], [6.997, 6.86, 4.261], [9.541, 5.371, 4.462], [5.321, 1.701, 4.507], [8.957, 5.77, 1.948], [0.755, 2.591, 8.993], [10.458, 1.991, 6.478], [8.399, 0.391, 4.375], [0.569, 7.43, 7.807], [2.335, 1.895, 3.64], [3.956, 4.409, 2.754], [3.413, 9.236, 3.46], [0.388, 9.974, 7.037], [4.3, 6.842, 5.519], [5.7, 9.197, 5.913], [9.948, 0.077, 1.651], [0.526, 10.389, 4.3], [1.644, 8.474, 0.224], [7.782, 3.391, 3.868], [9.959, 8.043, 4.953], [4.175, 9.432, 0.614], [9.694, 7.713, 10.128], [9.42, 3.039, 0.976], [7.622, 1.169, 6.585], [5.955, 1.157, 9.864], [8.673, 10.237, 9.784], [3.345, 8.565, 8.563], [8.346, 6.447, 6.84], [8.573, 8.311, 1.974], [5.894, 6.556, 8.081], [8.333, 5.134, 9.621], [6.166, 3.681, 9.037], [3.729, 3.705, 0.176], [6.407, 4.074, 1.353], [1.046, 5.188, 9.733], [3.77, 3.605, 7.809], [5.199, 1.32, 7.307], [3.185, 0.801, 8.756], [6.214, 6.848, 0.424], [10.31, 2.568, 3.997], [4.39, 6.865, 2.707], [3.532, 6.642, 0.194], [5.964, 9.345, 8.519], [1.083, 4.2, 2.257], [8.602, 2.124, 9.123], [3.09, 4.09, 5.264], [6.208, 9.651, 3.261], [2.593, 1.749, 6.296], [0.685, 10.481, 9.459], [2.894, 6.056, 7.956], [1.271, 7.979, 2.635], [0.652, 4.462, 6.672], [4.401, 1.582, 1.938]]}}, "run_times": ["melt and quench on the learned potential PET-MAD-S 1.6 (with VASP's single points, to correct its pressure), 6 runs (98 to 101 atoms): 4,007 to 8,327 s each on 4 vCPUs (AMD EPYC, Intel Xeon).", "r²SCAN+rVV10 relaxation in VASP, 6 runs (98 to 101 atoms): 241 to 572 s each on 16 vCPUs (AMD EPYC, Intel Xeon).", "r²SCAN response to a field in VASP, 4 runs (98 to 101 atoms): 977 to 1,657 s each on 16 vCPUs (AMD EPYC).", "r²SCAN+rVV10 force constants in VASP, 4 runs (98 to 101 atoms): 519 to 1,097 s each on 16 vCPUs (AMD EPYC, Intel Xeon).", "r²SCAN+rVV10 elastic constants in VASP, 6 runs (98 to 101 atoms): 598 to 2,089 s each on 16 vCPUs (AMD EPYC, Intel Xeon).", "HSE06 levels in VASP, 4 runs (98 to 101 atoms): 117 to 232 s each on 16 vCPUs (AMD EPYC, Intel Xeon).", "r²SCAN optical spectrum in VASP, 4 runs (98 to 101 atoms): 439 to 1,032 s each on 16 vCPUs (AMD EPYC)."]}